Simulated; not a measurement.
{"title": "Au dissolved in NiSi", "series": ["Au in silicides, between the sites", "Au in silicides, on a metal's site", "Au in silicides, on a non-metal's site", "Guests in NiSi, between the sites", "Guests in NiSi, on the Ni site", "Guests in NiSi, on the Si site"], "method": "Plane-wave PAW DFT in our DFT code, in a neutral periodic cell of the ideal crystal, of fixed size, at 0 K, with no zero-point energy or spin–orbit coupling. The learned potential PET-MAD-S 1.6 proposed starting structures, and gives none of the values. r²SCAN relaxed them with quicker settings: a 2×2×2 k-mesh, a smearing of 0.2 eV, coarser grids, larger cores for a host's late metals, and plane waves that fade out around 390 eV. r²SCAN's energies are single points at those structures, on a 6×6×6 mesh (interpolated from a coarser one) with that cutoff at 510 eV and a search for lower electronic and magnetic states, and are extrapolated from a smearing of 0.1 eV to none. PBEsol, RPBE and optB86b-vdW gave single points on the coarse mesh, with spin only where r²SCAN has moments and with those structures stretched to each one's own lattice, and take r²SCAN's correction for the mesh.", "definitions": "A solution energy is that of putting one guest atom in the crystal, and is positive where that costs energy. The guest comes from face-centred cubic Au. A removed host atom goes to a reservoir at either of two limits. Each is where the host meets that pure element (face-centred cubic Ni; diamond-cubic Si) or, if that comes first, where the other element's vacancies cost nothing. Each method has its own limits, which are named as in r²SCAN. These are outer bounds, which ignore antisites, the host's other compounds and any that the guest would form. A relaxation volume is by how much the defect would swell the crystal at a fixed shape (which the bulk modulus also assumes), from the cell's pressure. The strain energy is roughly what that swelling would take off the solution energy, and hasn't been taken off. A route's highest saddle includes the making of any vacancy, and so is its activation energy in equilibrium, along its easiest direction. Routes and sites that aren't listed aren't compared, and may be lower.", "known_errors": "These solution energies haven't been checked against measurements. Interstitials' barriers in compounds haven't been checked against measurements. In compounds, activation energies were on average 51% off the measured ones, and 9 of 10 were too high. That misses our mark for the values. In tests, a final mesh 1.6 times as dense moved 9 solution energies by 0.03 eV on average (0.9% of their size, and 0.06 eV at most). Cells of twice the size moved 15 solution energies by 0.05 eV on average (1.4% of their size, and 0.19 eV at most). VASP in our DFT code's place moved 9 solution energies by 0.01 eV on average (0.3% of their size, and 0.03 eV at most).", "host": {"name": "NiSi", "structure": "MnP type", "space_group": "Pnma (62)", "r²SCAN lattice constants, Å": [5.113, 3.343, 5.57], "r²SCAN bulk modulus, GPa": 182, "supercell": "96 sites, at least 11.14 Å from their images", "formation energy, eV per atom": {"r²SCAN": -0.47, "PBEsol": -0.59, "RPBE": -0.46, "optB86b-vdW": -0.49}, "r²SCAN mean Bader charges, e": {"Ni": -0.53, "Si": 0.53}, "r²SCAN chemical potentials, in eV from the pure elements'": {"Ni-rich": {"Ni": 0.0, "Si": -0.95}, "Si-rich": {"Ni": -0.95, "Si": 0.0}}}, "sites": {"on the Ni site": {"solution energy, eV": {"against pure Ni": {"r²SCAN": 1.85, "PBEsol": 1.76, "RPBE": 1.72, "optB86b-vdW": 1.77}, "Ni-rich": {"r²SCAN": 1.85, "PBEsol": 1.76, "RPBE": 1.72, "optB86b-vdW": 1.77}, "Si-rich": {"r²SCAN": 0.91, "PBEsol": 0.58, "RPBE": 0.79, "optB86b-vdW": 0.79}}, "agreement": "r²SCAN, PBEsol, RPBE and optB86b-vdW put its value against pure Ni from 1.72 to 1.85 eV, a spread of 7% of r²SCAN's value.", "in r²SCAN": {"guest's nearest atoms' distances, Å": {"Si": [2.41, 2.45, 2.46, 2.53, 2.53, 2.57], "Ni": [2.66, 2.68, 2.72, 2.73]}, "guest's Bader charge, e": -1.2, "guest's Bader volume, Å³": 19.2, "guest's moment, μB": 0.0, "relaxation volume, Å³": 9.9, "those distances in the perfect crystal, Å": {"Si": [2.26, 2.31, 2.31, 2.36, 2.39, 2.39], "Ni": [2.65, 2.65, 2.69, 2.69]}, "guest's distance from the site, Å": 0.02, "largest move of a host atom, Å": 0.2, "strain energy of the fixed cell, eV": 0.05, "atoms around the guest (x y z from it, Å)": "Si 1.77 0.00 1.64; Si 0.98 1.79 -1.36; Si 0.98 -1.80 -1.36; Si -1.71 -1.75 0.64; Si -1.71 1.75 0.64; Si -0.99 0.00 -2.37; Ni 2.57 0.00 -0.68; Ni -2.59 0.00 -0.69; Ni 0.05 1.69 2.14; Ni 0.05 -1.69 2.14; Ni -0.03 3.36 0.00; Ni -0.03 -3.36 0.00"}}, "on the Si site": {"solution energy, eV": {"against pure Si": {"r²SCAN": 1.6, "PBEsol": 1.77, "RPBE": 1.42, "optB86b-vdW": 1.48}, "Ni-rich": {"r²SCAN": 0.66, "PBEsol": 0.59, "RPBE": 0.5, "optB86b-vdW": 0.5}, "Si-rich": {"r²SCAN": 1.6, "PBEsol": 1.77, "RPBE": 1.42, "optB86b-vdW": 1.48}}, "agreement": "r²SCAN, PBEsol, RPBE and optB86b-vdW put its value against pure Si from 1.42 to 1.77 eV, a spread of 22% of r²SCAN's value.", "in r²SCAN": {"guest's nearest atoms' distances, Å": {"Ni": [2.49, 2.52, 2.52, 2.53, 2.53, 2.58], "Si": [2.62, 2.62, 2.99, 3.1]}, "guest's Bader charge, e": -0.51, "guest's Bader volume, Å³": 17.7, "guest's moment, μB": 0.0, "relaxation volume, Å³": 6.6, "those distances in the perfect crystal, Å": {"Ni": [2.26, 2.31, 2.31, 2.36, 2.39, 2.39], "Si": [2.65, 2.65]}, "guest's distance from the site, Å": 0.09, "largest move of a host atom, Å": 0.24, "strain energy of the fixed cell, eV": 0.02, "atoms around the guest (x y z from it, Å)": "Ni -1.76 0.01 1.75; Ni 1.10 -1.84 -1.31; Ni 1.10 1.85 -1.31; Ni -1.66 -1.83 -0.54; Ni -1.66 1.83 -0.54; Ni 0.95 0.00 2.40; Si 1.81 -1.63 0.96; Si 1.81 1.63 0.96; Si -2.47 0.00 -1.69; Si 2.56 0.00 -1.76; Si -0.68 -1.70 -2.68; Si -0.68 1.71 -2.68; Si 0.03 -3.31 0.09; Si 0.03 3.32 0.09; Si -0.69 -1.65 2.89; Si -0.69 1.66 2.89; Ni 0.91 0.01 -3.29"}}, "added, as an interstitial": {"solution energy, eV": {"r²SCAN": 2.28, "PBEsol": 2.19, "RPBE": 2.09, "optB86b-vdW": 2.17}, "agreement": "r²SCAN, PBEsol, RPBE and optB86b-vdW put it from 2.09 to 2.28 eV, a spread of 8% of r²SCAN's value.", "in r²SCAN": {"form": "The guest is on a site of Ni, 0.07 Å from its centre. An atom of Ni (2.5 Å from the guest) lies off the sites, 2.12 Å from an atom of Si.", "guest's nearest atoms' distances, Å": {"Si": [2.4, 2.5, 2.5, 2.59, 2.6, 2.78], "Ni": [2.54, 2.68, 2.68, 2.7, 2.74]}, "guest's Bader charge, e": -0.91, "guest's Bader volume, Å³": 18.4, "guest's moment, μB": 0.0, "relaxation volume, Å³": 22.2, "atoms around the guest (x y z from it, Å)": "Si -1.79 0.00 -1.60; Si 1.70 1.75 -0.56; Si 1.70 -1.75 -0.56; Ni -1.02 0.00 2.32; Si -1.01 -1.95 1.39; Si -1.01 1.95 1.39; Ni -0.06 -1.71 -2.06; Ni -0.06 1.71 -2.06; Ni 2.59 0.00 0.76; Ni -2.67 0.00 0.64; Si 1.14 0.00 2.53; Ni 0.04 3.39 0.04; Ni 0.04 -3.39 0.04; Si 0.90 0.00 -3.30", "strain energy of the fixed cell, eV": 0.25}}}, "compared": {"Ni-rich": {"lowest of these sites": {"r²SCAN": "Si site", "PBEsol": "Si site", "RPBE": "Si site", "optB86b-vdW": "Si site"}, "each route's highest saddle over the guest on its lowest site, eV": {"as an interstitial": {"r²SCAN": 4.06, "PBEsol": 4.03, "RPBE": 3.76, "optB86b-vdW": 3.99}, "by Si vacancies": {"r²SCAN": 2.1, "PBEsol": 2.27, "RPBE": 1.9, "optB86b-vdW": 2.15}}, "lowest of these routes": {"r²SCAN": "by Si vacancies", "PBEsol": "by Si vacancies", "RPBE": "by Si vacancies", "optB86b-vdW": "by Si vacancies"}}, "Si-rich": {"lowest of these sites": {"r²SCAN": "Ni site", "PBEsol": "Ni site", "RPBE": "Ni site", "optB86b-vdW": "Ni site"}, "each route's highest saddle over the guest on its lowest site, eV": {"as an interstitial": {"r²SCAN": 3.81, "PBEsol": 4.05, "RPBE": 3.47, "optB86b-vdW": 3.7}, "by Si vacancies": {"r²SCAN": 3.75, "PBEsol": 4.65, "RPBE": 3.46, "optB86b-vdW": 3.82}}, "lowest of these routes": {"r²SCAN": "by Si vacancies", "PBEsol": "as an interstitial", "RPBE": "by Si vacancies", "optB86b-vdW": "as an interstitial"}}}, "run_times": ["r²SCAN relaxation of the perfect supercell, in our DFT code (96 atoms): 26 s on 16 vCPUs (AMD EPYC).", "r²SCAN single points at the full cutoff, on the fine mesh with a search for lower electronic states, and on the coarse mesh, in our DFT code, 11 runs (96 to 97 atoms): 619 to 1,501 s each on 16 vCPUs (AMD EPYC, Intel Xeon).", "single points in PBEsol, RPBE, optB86b-vdW, in our DFT code, 4 runs (96 to 97 atoms): 66 to 868 s each on 8 vCPUs (AMD EPYC).", "relaxations of a reference crystal or molecule in each functional, in our DFT code, 8 runs (1 to 8 atoms): 6 to 66 s each on 8 vCPUs (AMD EPYC).", "a search for single sites' forms with the learned potential PET-MAD-S 1.6, which only proposes structures, 2 runs (96 atoms): 115 to 212 s each on 4 vCPUs (AMD EPYC).", "r²SCAN relaxations of one site, in our DFT code, 2 runs (96 atoms): 46 to 48 s each on 8 vCPUs (AMD EPYC, Intel Xeon).", "a search for forms and paths with the learned potential PET-MAD-S 1.6, which only proposes structures (97 atoms): 3,416 s on 8 vCPUs (AMD EPYC).", "a stretch of the search for the lowest path, which is many r²SCAN relaxations and elastic bands, in our DFT code, 2 runs (97 atoms): 2,113 to 2,797 s each on 16 vCPUs (AMD EPYC, Intel Xeon)."]}